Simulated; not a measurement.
{"formula": "CrCl3·6H2O", "space_group": "R-3c", "property": "electric field gradients and quadrupole couplings", "method": {"name": "r²SCAN+U+rVV10 (U = 1 eV on Cr)", "program": "dft", "known_error": "In our tests on 74 crystals, none a known magnet or with a U, 83 quadrupole couplings lay typically 10% from the measured ones, but small ones can be far off, and in four salts with nearly degenerate d orbitals Fe's Mössbauer splittings were mostly 1.6 to 3 times too large."}, "notes": ["The gradients are for atoms at rest. Vzz is the tensor's principal value of largest size. A coupling is the size of eQVzz/h, for the isotope's tabulated quadrupole moment Q (Stone, IAEA, INDC(NDS)-0833, 2021). A site's number counts its element's sites in the structure's order.", "The gradients are those of the magnetic state, whose order, uneven filling of the orbitals or slight distortion can give a site a gradient or an asymmetry that the structure's symmetry forbids. Where it makes a site's atoms differ, the largest is given. An NQR line leaves out the hyperfine field of that order, which would split it.", "Our tests had no ²H. Where water or a CH₃, NH₃ or NH₄ group turns, a measured coupling is an average, and can be far smaller.", "The remaining notes are on the crystal's structure and ground state.", "In our tests on oxides, the gap in r²SCAN with a U missed measured ones by 0.5 eV on average, and was about as often too wide as too narrow.", "r²SCAN+U+rVV10 can choose the wrong magnetic order, or give one to a crystal that really has none."], "caution": "The crystal's structure or ground state is in some doubt; see the notes after the results.", "values": {"sites": {"Cr": {"Vzz_1e21_V_per_m2": -0.64, "asymmetry": 0.0, "isotope": "53Cr", "quadrupole_coupling_size_MHz": 2.32, "highest_NQR_line_MHz": 1.16}, "O": {"Vzz_1e21_V_per_m2": -14.6, "asymmetry": 0.47, "isotope": "17O", "quadrupole_coupling_size_MHz": 9.07, "highest_NQR_line_MHz": 2.61}, "H1": {"Vzz_1e21_V_per_m2": 3.16, "asymmetry": 0.15, "isotope": "2H", "quadrupole_coupling_size_MHz": 0.218, "highest_NQR_line_MHz": 0.172}, "H2": {"Vzz_1e21_V_per_m2": 3.14, "asymmetry": 0.16, "isotope": "2H", "quadrupole_coupling_size_MHz": 0.217, "highest_NQR_line_MHz": 0.171}, "Cl": {"Vzz_1e21_V_per_m2": -4.91, "asymmetry": 0.46, "Vzz_axis": "at 70° to the line to its nearest atom, an H", "isotope": "35Cl", "quadrupole_coupling_size_MHz": 9.7, "highest_NQR_line_MHz": 5.01}}}, "structure": {"cell": {"a": 12.11, "c": 11.076}, "sites": [["Cr", "6b", 0, 0, 0], ["O", "36f", 0.0311, 0.1438, 0.1049], ["H", "36f", -0.0049, 0.2008, 0.0942], ["H", "36f", 0.0775, 0.1887, 0.652], ["Cl", "18e", 0.7263, 0, 0.25]], "relaxed_in": "r²SCAN+U+rVV10 (U = 1 eV on Cr)", "starting_structure": "a measured one from the Crystallography Open Database"}, "ground_state": {"method": "r²SCAN+U+rVV10", "program": "dft", "energy_above_hull_meV_per_atom": 0, "magnetic_order": "ferromagnetic", "kind_of_order_is_decided_in_this_method": false}, "notes_on_the_results": {"notes": ["By Löwdin's projections, Cl's p orbital along the axis of Vzz holds 1.94 electrons, and the two across it 1.83 each on average. These counts move charge from anions to cations, so they compare only between sites with like neighbours, and to about 0.03 electron. In our tests an imbalance of under 0.2 electron followed the gradient poorly.", "The remaining notes are on the crystal's structure and ground state.", "The magnetic order is undecided, since the lowest states are too close to rank with confidence."]}, "run_times": {"this_property": ["r²SCAN+U+rVV10 single point with electric field gradients (44 atoms, 100 k-points, spin-polarised): 50 s on 16 vCPUs (Intel Xeon).", "r²SCAN+U+rVV10 single point (44 atoms, 100 k-points, spin-polarised): 65 s on 16 vCPUs (Intel Xeon).", "Together these used 31 vCPU-minutes."]}}